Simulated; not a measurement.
{"formula": "FeCo5", "space_group": "Cmmm", "property": "electric field gradients and quadrupole couplings", "method": {"name": "r²SCAN", "program": "dft", "known_error": "In our tests on 74 crystals, none a known magnet or with a U, 83 quadrupole couplings lay typically 10% from the measured ones, but small ones can be far off, and in four salts with nearly degenerate d orbitals Fe's Mössbauer splittings were mostly 1.6 to 3 times too large."}, "notes": ["The gradients are for atoms at rest. Vzz is the tensor's principal value of largest size. A coupling is the size of eQVzz/h, for the isotope's tabulated quadrupole moment Q (Stone, IAEA, INDC(NDS)-0833, 2021). A site's number counts its element's sites in the structure's order.", "The gradients are those of the magnetic state, whose order, uneven filling of the orbitals or slight distortion can give a site a gradient or an asymmetry that the structure's symmetry forbids. Where it makes a site's atoms differ, the largest is given. An NQR line leaves out the hyperfine field of that order, which would split it.", "The remaining notes are on the crystal's structure and ground state.", "r²SCAN puts the magnetic metals Cr, Fe and Co too low in energy beside many of their compounds, so one that has been made can seem unstable, most of all where that element is among its competing phases.", "r²SCAN can give a metal moments that are too large, or that the real one lacks, and can choose the wrong order."], "caution": "Some of these results are doubtful; see the notes after them.", "structure": {"cell": {"a": 3.508, "b": 10.685, "c": 3.518}, "sites": [["Fe", "2a", 0, 0, 0], ["Co", "2c", 0.5, 0, 0.5], ["Co", "4i", 0, 0.3293, 0], ["Co", "4j", 0, 0.1695, 0.5]], "relaxed_in": "r²SCAN", "starting_structure": "a calculated one from the Alexandria database"}, "values": {"sites": {"Fe": {"Vzz_1e21_V_per_m2": -0.24, "asymmetry": 0.16}, "Co1": {"Vzz_1e21_V_per_m2": 1.32, "asymmetry": 0.07, "Vzz_axis": "along b", "isotope": "59Co", "quadrupole_coupling_size_MHz": 13.4, "highest_NQR_line_MHz": 2.86}, "Co2": {"Vzz_1e21_V_per_m2": 1.36, "asymmetry": 0.12, "Vzz_axis": "along c", "isotope": "59Co", "quadrupole_coupling_size_MHz": 13.8, "highest_NQR_line_MHz": 2.95}, "Co3": {"Vzz_1e21_V_per_m2": 1.1, "asymmetry": 0.07, "Vzz_axis": "along a", "isotope": "59Co", "quadrupole_coupling_size_MHz": 11.2, "highest_NQR_line_MHz": 2.39}}}, "ground_state": {"method": "r²SCAN", "program": "dft", "energy_above_hull_meV_per_atom": 59, "magnetic_order": "ferromagnetic"}, "notes_on_the_results": {"notes": ["By Löwdin's projections, Co1's d orbitals hold 7.76 electrons, and dxy + dx²−y² − (dxz + dyz)/2 − dz² is +0.05, with z along the axis of Vzz; Co2's d orbitals hold 7.77 electrons, and dxy + dx²−y² − (dxz + dyz)/2 − dz² is +0.04, with z along the axis of Vzz; Co3's d orbitals hold 7.78 electrons, and dxy + dx²−y² − (dxz + dyz)/2 − dz² is +0.03, with z along the axis of Vzz. These counts move charge from anions to cations, so they compare only between sites with like neighbours, and to about 0.03 electron. A positive imbalance makes Vzz more positive, but uneven p orbitals, which aren't counted, often outweigh it.", "At Fe, a coarser mesh of k-points may change the gradient by up to a quarter, or by 0.04 × 10²¹ V/m² where it is small."]}, "run_times": {"this_property": ["r²SCAN single point with electric field gradients, 2 runs (6 atoms, spin-polarised): 54 s (2,808 k-points) and 1.7 min (6,048 k-points) on 16 vCPUs (AMD EPYC).", "r²SCAN single point (6 atoms, 1,344 k-points, spin-polarised): 1.7 min on 4 vCPUs (AMD EPYC).", "Together these used 48 vCPU-minutes."]}}